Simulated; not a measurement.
{"formula": "Mg3Sn", "space_group": "P6_3/mmc", "property": "surface energy and work function", "of": {"face": "(1 0 -1 1)", "termination": "2 Mg, with MgSn at 1.25 Å beneath it as cut"}, "method": {"name": "r²SCAN on a slab", "program": "dft", "known_error": "In our r²SCAN tests, work functions were 0.2 eV too low on average and up to 0.7 (37 faces of 16 crystals), and five elements' mean surface energies within 21% of measurement; compounds' are untested."}, "notes": ["The surface stress is rough: in our test on one face of a metal, it went from 0.8 to 1.9 N/m with the mesh and the thickness.", "The slab is bare and stoichiometric. A learned potential (PET-OMat) chose its cut and starting positions, from which r²SCAN relaxed it. A reconstruction may have been missed, and no other thickness was tried.", "The values leave out spin–orbit coupling.", "The remaining notes are on the crystal's structure and ground state.", "A real form can lie above another if it is made at high pressure or temperature. DFT can also misrank two forms, as r²SCAN puts rutile above anatase, and hcp Co above bcc."], "caution": "The crystal's structure or ground state is in some doubt; see the notes after the results.", "structure": {"cell": {"a": 6.28, "c": 5.194}, "sites": [["Mg", "6h", 0.8342, 0.6684, 0.25], ["Sn", "2c", "1/3", "2/3", 0.25]], "relaxed_in": "r²SCAN", "starting_structure": "a calculated one from the Materials Project", "slab": {"atoms": 24, "thickness_A": 11.3, "surface_cell": {"a": 6.28, "b": 8.15, "gamma": 67.3}}}, "values": {"surface_energy_J_per_m2": 0.64, "work_function_eV": 3.59, "tensile_surface_stress_averaged_over_directions_N_per_m": 1.2, "outer_atoms_move_out_from_slab_middle_A": {"Mg": -0.07}}, "ground_state": {"method": "r²SCAN", "program": "dft", "energy_above_hull_meV_per_atom": 83, "magnetic_order": "none"}, "notes_on_the_results": {"notes": ["The cut breaks 21.2 Mg–Mg (3.16 Å) and 21.2 Mg–Sn (3.14 to 3.17 Å) bonds per nm², for the two new faces together.", "Another cut of this face gives 0.66 J/m².", "The remaining notes are on the crystal's structure and ground state.", "Another structure of this formula, one from the Materials Project in space group Pm-3m, lies 32 meV per atom below the crystal."]}, "run_times": {"this_property": ["The learned potential PET-OMat, first guess at the structure, which DFT may not use (8 atoms): 8 s on 4 vCPUs (AMD EPYC).", "The learned potential PET-OMat, screening and relaxations of candidate slabs, 3 runs (at most 112 atoms): from 36 s (1 face) to 2.2 min (12 faces) on 16 vCPUs (AMD EPYC), summing to 3.4 min.", "r²SCAN relaxation in a fixed cell, 5 runs (24 atoms, cell with vacuum): from 15 s (36 k-points, 4 steps) to 30 s (36 k-points, 5 steps) on 16 vCPUs (AMD EPYC), summing to 1.8 min.", "r²SCAN single point, 5 runs (24 atoms, cell with vacuum): from 11 s to 24 s (both of those: 81 k-points) on 16 vCPUs (AMD EPYC), summing to 87 s.", "r²SCAN single point, 3 runs (8 atoms): from 11 s (1,053 k-points) to 46 s (1,188 k-points) on 4 vCPUs (AMD EPYC), summing to 92 s.", "Together these used 1.9 vCPU-hours.", "These runs were for 5 cuts of its faces together."]}}